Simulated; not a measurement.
{"formula": "Ba2Ge", "space_group": "Pnma", "property": "point defect", "of": {"defect": "interstitial Li"}, "method": {"name": "HSE06 supercell at one k-point, with the atoms held where r²SCAN left them after a search in PBEsol, and corrected for its size", "program": "VASP 6.6.1, with our DFT code for the band gap and the permittivities, and pydefect 0.10.1 for the correction", "known_error": "This sort of defect wasn't checked systematically, but donors' levels deeper than 0.1 eV were 0.3 eV from measured ones on average, and anion vacancies' 0.5 eV."}, "notes": ["Charges from +1 to −1 were calculated, in a supercell of 48 atoms whose images lie 13.2 Å apart. There, at one mean-value k-point, away from Γ, VASP relaxed eight defect structures with PBEsol, and then, with r²SCAN, the best at each charge that the defect held. A relaxation stops, often at its first step in the second functional, once it is predicted to gain under 4 meV more in the first or 8 meV in the second, and that gain is counted. One that runs out of steps may have up to 50 meV left. The size correction (after Kumagai and Oba) uses a static permittivity of 25 to 38 by axis, from our DFT code's perturbation theory with r²SCAN. That functional gives this crystal a direct gap of only 0.19 eV, so the permittivity is a rough one, from a coarse k-mesh that avoids the points of high symmetry.", "Only its likeliest places were calculated, so a lower one may have been missed. Only the nearest neighbours are listed, so longer bonds may be left out.", "A shallow level's depth isn't the hybrid's own, since the model takes its mass and permittivity from the study in r²SCAN."], "caution": "Some of these results are doubtful; see the notes after them.", "structure": {"cell": {"a": 8.485, "b": 5.443, "c": 10.143}, "sites": [["Ba", "4c", 0.0173, 0.25, 0.1716], ["Ba", "4c", 0.1466, 0.25, 0.5846], ["Ge", "4c", 0.2491, 0.25, 0.9017]], "relaxed_in": "r²SCAN", "starting_structure": "a measured one from the Crystallography Open Database"}, "values": {"host_band_gap_eV": 0.31, "stable_charges": [1, 0], "transition_levels": [{"charges": "+1/0", "above_valence_band_eV": 0.31, "below_conduction_band_eV": 0.0, "kind": "shallow donor"}]}, "ground_state": {"method": "r²SCAN", "program": "our DFT code", "energy_above_hull_meV_per_atom": 0, "magnetic_order": "none"}, "notes_on_the_results": {"notes": ["VASP then ran HSE06 on two of the defect's structures and on the perfect cell, with the atoms held. Those are the states that were stable in r²SCAN or might become so, and the hybrid hasn't tested any other charge. The valence-band top is the perfect cell's highest level, moved by r²SCAN's step from its k-point to the true top, and the gap of 0.3 eV is HSE06's by our DFT code.", "As the Fermi level rises through the gap, the defect's charge goes from +1 to 0. (+1/0) is shallow: no deeper state of its electron was found, and a hydrogen-like model with a calculated band mass of 0.28 free-electron masses binds it by under 0.01 eV. No negative state was found to be stable in the gap.", "Counting from the valence-band top, the study from r²SCAN's energies, in the same gap, has (+1/0) shallow, under 0.01 eV from the conduction-band bottom by a hydrogen-like model.", "At a charge of +1, it has 2 Ge at 2.59 to 2.63 Å and 4 Ba at 3.07 to 3.16 Å.", "In HSE06 some of the charge is in a band at a charge of 0, so that state is left out.", "These further numbers aren't settled. A state at a charge of 0 isn't counted, since some of the charge is in a band. If it is counted, then by HSE06's own states, at +1 and 0, (+1/0) lies 0.30 eV inside the conduction band. The energy of so spread an electron depends on the cell. At its one k-point, the perfect crystal's lowest empty level lies 0.45 eV above the conduction-band bottom, and the electron gains up to 0.07 eV by exchange with itself.", "The remaining notes are on the crystal's structure and ground state.", "In r²SCAN, a gap as narrow as this crystal's is often half the real one, or less."]}, "run_times": {"this_property": ["Our DFT code, r²SCAN single point, 2 runs (12 atoms): 12 s (24 k-points) and 19 s (90 k-points) on 4 vCPUs (AMD EPYC).", "Our DFT code, HSE06 single point with band energies, 2 runs (12 atoms, 32 k-points): 1.9 min (bands at 2 k-points) and 2.0 min (bands at 4 k-points) on 32 vCPUs (AMD EPYC).", "Our DFT code, r²SCAN single point with band energies (12 atoms, 54 k-points, bands at 4 k-points): 17 s on 4 vCPUs (AMD EPYC).", "Our DFT code, r²SCAN DFPT permittivity and Born charges with their ground state (12 atoms, 24 k-points): 3.1 min on 16 vCPUs (AMD EPYC).", "Our DFT code, r²SCAN DFPT Γ-point phonons with their ground state (12 atoms, 24 k-points): 9.8 min on 16 vCPUs (AMD EPYC).", "pydefect, finite-size charge corrections, 9 runs: 2 to 3 s each on 4 vCPUs (AMD EPYC), summing to 20 s.", "Its runs, timed or not, include those on the perfect crystal, and the semilocal search for the defect's structures."]}}